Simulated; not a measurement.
{"material": "amorphous La₅₅Al₄₅ oxynitride with 40% N", "family": "amorphous high-κ oxides", "design": {"base": "La", "second": "Al", "second_percent": 45, "third": null, "third_percent": 0, "fourth": null, "fourth_percent": 0, "nitrogen": 40}, "nominal_atomic_percent": {"Al": 20.0, "La": 24.44, "N": 22.22, "O": 33.33}, "method": "One cell of this glass, which learned potentials quenched from the melt and DFT then relaxed. One cell's values scatter about the glass's. Springs kept the hot anions from pairing. So fast a quench leaves more disorder than a real glass has, and the composition may really crystallise or unmix. VASP then calculated the cells in r²SCAN+rVV10 at one k-point, without spin. A cell counts as relaxed if no force is over 0.15 eV/Å. A learned potential proposes how the ions follow a strain or a field, and directions in which it slides are pinned. That can leave one cell's modulus a fifth too high. The moduli are Voigt's averages, an upper bound. Neighbours are counted within 1.32 times the cation's usual distance to its three nearest anions, and their means are over the cations. The mean bond length averages each kind of bond's median. The formation energy is from the elements' crystals and molecules, whose runs had their own cutoff and k-meshes, with no correction. The electrons' responses are plain r²SCAN's. The spectrum is of independent electrons on a finer mesh, with the empty bands raised by HSE06's shift. Tauc's line is fitted where α is 30,000 to 200,000 per cm, and no gap is given where it ends well below the cells' lowest transitions. The index is at 633 nm, from ε∞ in a finite field, with that spectrum's dispersion.", "check_against_measurements": {"summary": "Against measurements on dense films and bulk glasses of oxides and oxynitrides, this method's mean error, and its root-mean-square error in a change, were: density 1% low and 5% (45 cases); Young's modulus 18% low and 21% (29 cases); index 1% high and 3% (34 cases); dielectric constant κ 3% low and 37% (76 cases); Tauc gap 13% low and 23% (31 cases, and 1 with no value). Over amorphous materials of all sorts, they were 1% high and 2% for 50 bond lengths, and 1% high and 13% for 53 coordination numbers. No formation energy or thermal conductivity was compared.", "properties": {"density": {"bar": "met", "least_change_taken_as_resolved": "12%"}, "Young's modulus": {"bar": "missed, with an error in a change of 21% (23% among films), against a bar of 11% and 64% for predicting no change", "least_change_taken_as_resolved": "26%"}, "refractive index": {"bar": "missed, with an error in a change of 4.1% among films, against a bar of 3.5% and 19% for predicting no change", "least_change_taken_as_resolved": "7%"}, "dielectric constant κ": {"bar": "missed, with an error in a change of 37% (45% among films), against a bar of 15% and 90% for predicting no change", "least_change_taken_as_resolved": "57%"}, "Tauc gap": {"bar": "missed, with an error in a change of 23%, against a bar of 9% and 39% for predicting no change", "least_change_taken_as_resolved": "26%"}, "mean bond length": {"bar": "missed, with an error in a change of 2.7% among films, against a bar of 2% and 22% for predicting no change", "least_change_taken_as_resolved": "4%"}, "mean coordination number": {"bar": "missed, with an error in a change of 13% (15% among films), against a bar of 10% and 69% for predicting no change", "least_change_taken_as_resolved": "17%"}}}, "known_limit": "In the comparison with measurements, five of nine films with much La or Zr had a calculated κ of 1.6 to 1.8 times the measured one, though two of LaLuO₃ had a third too little. So a rise in κ that comes from adding either may not be real.", "atoms_in_the_cell": {"Al": 20, "La": 24, "N": 22, "O": 33}, "density_g_per_cm3": 5.206, "youngs_modulus_gpa": 90.079, "mean_coordination": 5.364, "mean_bond_length_angstrom": 2.285, "formation_energy_ev_per_atom": -2.594, "static_dielectric_constant": 22.388, "refractive_index": 2.188, "tauc_gap_ev": 3.236, "bulk_modulus_gpa": 79.251, "shear_modulus_gpa": 34.367, "electronic_dielectric_constant": 4.534, "hse06_gap_between_levels_at_gamma_ev": 2.907, "failures": [], "structure_from_the_learned_potential": {"cubic_cell_side_angstrom": 11.496, "positions_angstrom": {"Al": [[9.644, 5.474, 9.325], [1.342, 7.92, 2.897], [8.461, 2.183, 1.437], [3.503, 2.64, 7.571], [1.693, 5.191, 2.802], [5.875, 7.445, 10.981], [8.903, 2.628, 9.868], [0.442, 3.292, 9.162], [3.149, 7.708, 8.693], [2.848, 4.889, 8.444], [4.19, 5.087, 3.439], [9.075, 6.976, 6.75], [4.159, 7.21, 1.93], [6.822, 0.656, 9.467], [10.94, 3.037, 3.733], [7.489, 4.795, 0.29], [1.94, 1.248, 0.372], [5.711, 2.723, 5.122], [8.92, 8.431, 9.59], [0.956, 6.328, 10.217]], "La": [[7.994, 4.827, 3.795], [7.611, 10.176, 0.331], [5.483, 1.62, 2.129], [6.229, 8.789, 7.973], [3.633, 7.565, 5.447], [4.28, 11.259, 5.69], [9.146, 3.28, 6.693], [10.297, 8.297, 4.348], [6.468, 4.643, 8.675], [9.243, 10.909, 7.442], [8.638, 0.453, 3.998], [9.778, 7.525, 1.026], [3.896, 10.956, 9.271], [1.149, 10.887, 3.623], [10.765, 0.402, 10.523], [1.027, 9.203, 0.067], [3.969, 4.229, 11.349], [0.831, 1.207, 6.922], [2.661, 2.415, 3.944], [4.124, 10.247, 1.387], [6.726, 8.283, 3.714], [10.889, 3.999, 0.581], [1.074, 9.199, 6.987], [0.888, 5.422, 6.035]], "N": [[2.791, 6.395, 7.408], [3.697, 0.1, 3.261], [5.048, 6.672, 3.6], [5.531, 8.288, 1.156], [1.514, 8.406, 4.662], [9.552, 2.158, 0.014], [11.339, 4.917, 9.777], [8.686, 8.591, 7.732], [10.348, 2.323, 8.69], [4.126, 2.278, 5.886], [9.328, 2.655, 2.991], [1.926, 11.148, 5.743], [2.593, 4.861, 4.405], [1.667, 3.536, 7.732], [8.379, 6.897, 4.917], [6.056, 5.558, 10.984], [7.211, 8.505, 10.239], [2.706, 8.479, 1.793], [8.737, 5.453, 7.751], [4.318, 3.81, 8.74], [3.432, 9.246, 7.658], [3.272, 5.49, 1.786]], "O": [[2.57, 11.152, 11.178], [8.552, 9.135, 2.412], [0.005, 8.974, 2.239], [10.86, 7.23, 6.412], [8.559, 4.376, 10.338], [2.497, 5.464, 10.107], [8.702, 5.463, 1.433], [5.168, 3.588, 3.546], [7.048, 3.29, 1.153], [0.42, 6.39, 2.985], [0.703, 3.69, 2.55], [0.398, 1.761, 4.501], [10.487, 4.208, 4.995], [2.981, 1.036, 8.095], [6.355, 1.253, 4.309], [3.279, 2.162, 1.086], [5.803, 0.204, 10.885], [1.054, 2.349, 10.681], [0.626, 0.397, 1.206], [8.449, 0.021, 9.763], [4.626, 7.735, 9.675], [7.626, 0.652, 1.798], [1.529, 7.925, 9.525], [0.408, 6.891, 0.283], [6.982, 3.767, 5.747], [6.114, 11.169, 8.153], [11.454, 10.937, 8.301], [9.618, 6.965, 10.202], [5.582, 9.116, 5.544], [7.284, 2.362, 9.123], [8.657, 1.129, 6.116], [10.273, 10.426, 5.162], [9.931, 9.459, 10.878]]}}, "structure_relaxed_by_dft": {"cubic_cell_side_angstrom": 11.453, "positions_angstrom": {"Al": [[9.567, 5.48, 9.32], [1.406, 7.829, 2.933], [8.36, 2.315, 1.427], [3.355, 2.506, 7.615], [1.703, 5.109, 2.795], [5.814, 7.529, 10.967], [8.856, 2.674, 9.806], [0.45, 3.328, 9.106], [3.169, 7.743, 8.67], [2.948, 4.806, 8.506], [4.17, 5.007, 3.464], [8.993, 6.955, 6.745], [4.21, 7.145, 1.96], [6.8, 0.679, 9.395], [10.899, 3.01, 3.652], [7.356, 4.886, 0.213], [1.925, 1.22, 0.345], [5.676, 2.636, 5.23], [8.877, 8.437, 9.562], [0.983, 6.301, 10.181]], "La": [[7.517, 4.895, 3.654], [7.672, 10.241, 0.32], [5.472, 1.557, 2.271], [6.184, 8.715, 7.961], [3.731, 7.516, 5.478], [4.193, 11.146, 5.761], [9.107, 3.454, 6.58], [10.281, 8.122, 4.314], [6.319, 4.557, 8.453], [8.997, 10.88, 7.316], [8.892, 0.501, 3.9], [9.732, 7.498, 1.022], [3.901, 10.922, 9.222], [1.205, 10.78, 3.507], [10.729, 0.431, 10.349], [1.053, 9.156, 0.099], [4.016, 4.141, 11.355], [0.48, 1.347, 6.644], [2.595, 2.313, 4.009], [4.164, 10.171, 1.334], [6.748, 8.313, 3.674], [10.862, 3.953, 0.537], [0.999, 9.289, 6.92], [1.011, 5.449, 6.073]], "N": [[3.226, 6.302, 7.494], [3.79, 0.053, 3.28], [5.176, 6.522, 3.593], [5.58, 8.265, 1.246], [1.573, 8.285, 4.724], [9.468, 2.147, 0.009], [11.289, 4.951, 9.71], [8.613, 8.556, 7.713], [10.299, 2.435, 8.639], [4.072, 2.167, 5.937], [9.217, 2.933, 2.961], [1.79, 11.223, 5.655], [2.595, 4.747, 4.401], [1.696, 3.565, 7.714], [8.308, 6.771, 4.897], [5.925, 5.645, 10.837], [7.172, 8.552, 10.22], [2.765, 8.428, 1.86], [8.633, 5.469, 7.769], [4.278, 3.564, 8.85], [3.402, 9.217, 7.516], [3.292, 5.452, 1.828]], "O": [[2.604, 11.104, 11.108], [8.57, 9.165, 2.401], [0.058, 8.881, 2.274], [10.785, 7.137, 6.411], [8.509, 4.393, 10.339], [2.507, 5.402, 10.132], [8.404, 5.643, 1.447], [5.152, 3.51, 3.637], [6.906, 3.366, 1.099], [0.449, 6.318, 3.023], [0.718, 3.634, 2.503], [0.135, 1.434, 4.057], [11.027, 3.807, 5.232], [2.752, 0.929, 8.105], [6.512, 1.265, 4.438], [3.229, 2.1, 1.158], [5.804, 0.223, 10.812], [1.032, 2.376, 10.666], [0.61, 0.26, 1.066], [8.422, 0.019, 9.667], [4.464, 8.109, 9.848], [7.629, 0.729, 1.831], [1.505, 7.872, 9.412], [0.442, 6.874, 0.292], [6.81, 3.787, 5.919], [6.143, 11.143, 8.047], [11.192, 10.996, 8.089], [9.539, 6.965, 10.2], [5.638, 9.08, 5.54], [7.277, 2.36, 9.015], [9.255, 1.268, 5.974], [10.111, 10.213, 5.134], [9.917, 9.456, 10.823]]}}, "run_times": ["melt and quench on the learned potential PET-MAD-S 1.6 (with VASP's single points, to correct its pressure), 6 runs (99 atoms): 5,556 to 8,285 s each on 4 vCPUs (AMD EPYC).", "r²SCAN+rVV10 relaxation in VASP, 6 runs (99 atoms): 532 to 1,629 s each on 16 vCPUs (AMD EPYC).", "r²SCAN response to a field in VASP, 4 runs (99 atoms): 2,851 to 3,689 s each on 16 vCPUs (AMD EPYC).", "r²SCAN+rVV10 force constants in VASP, 4 runs (99 atoms): 810 to 1,545 s each on 16 vCPUs (AMD EPYC).", "r²SCAN+rVV10 elastic constants in VASP, 6 runs (99 atoms): 1,373 to 2,119 s each on 16 vCPUs (AMD EPYC, Intel Xeon).", "HSE06 levels in VASP, 4 runs (99 atoms): 320 to 475 s each on 16 vCPUs (AMD EPYC).", "r²SCAN optical spectrum in VASP, 4 runs (99 atoms): 683 to 1,779 s each on 16 vCPUs (AMD EPYC, Intel Xeon)."]}